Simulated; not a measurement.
{"material": "amorphous Y₂O₃", "defect": "electrons trapped by the film itself, singly and as a closed-shell pair", "method": "These results are calculated by density functional theory, in the hybrid HSE06 unless a key names another functional. The film is modelled by 6 periodic cells, with no surface, which were chosen from 12 for a low energy and a wide gap. First the learned potential PET-MAD-S 1.6 quenched them from the melt at about 600 K/ps, with springs to keep hot anions from pairing. r²SCAN then aged each by keeping whichever of over 100 local disturbances lowered it, and r²SCAN+rVV10 relaxed it to zero stress. Plain r²SCAN then relaxed its atoms once more. Each site is one cell, with the deepest trap that was found in it at each charge. A pair can lie elsewhere than a single carrier, or switch several bonds, so U needn't be one trap's. Our plane-wave PAW DFT code relaxed each charge at fixed volume and spin, first in r²SCAN (500 eV) from distorted starts and from the neighbouring charges' structures, and then in HSE06 (450 eV) from the best of those, at the k-point (¼, ¼, ¼), with Γ too for the band edges. Spin–orbit coupling and zero-point motion are left out. Charged cells have Kumagai and Oba's correction, and vertical levels that of Gake et al., both in our own code, with the film's dielectric constants from perturbation theory in r²SCAN, at Γ in one to three of its cells.", "known_error": "In our tests, mostly on vacancies, H and main-group guests in oxides and nitrides, a site's thermodynamic level in HSE06 moved by 0.05 eV in VASP at the same structures (root mean square), by 0.2 in a cell four times as large, and by 0.2 with 60% more starts, which moved a mean of six sites by 0.1. Most hardly moved, and a few by 1 eV or more. Those starts moved HSE06's vertical levels by 0.4 eV, and formation energies in both HSE06 and r²SCAN by 0.2, apart from two sites in Si₃N₄. Where we compared them, HSE06's gaps of such cells lay from about 1.5 eV under measured ones (SiO₂ and AlN) to about 1 over (Nb₂O₅), so whether a level near an edge is in a real film's gap isn't settled.", "check_against_measurements": "In HSE06, eleven vertical levels in amorphous oxides were 0.9 eV from measured absorption, photoemission and detrapping energies (root mean square), which misses our bar of 0.6, though an absorption also has the attraction that these leave out. The error in a change was 1.2 eV, against 2.1 for predicting none. HSE06's thermodynamic levels in two silicate glasses failed against redox potentials in melts: under 80% of pairs were in order, and changes were worse than predicting none. A melt compensates each charge and these cells don't, and the errors follow the defect's charge, by about 1 eV for each unit.", "definitions": "A level is the Fermi level at which two relaxed charges are equal in energy, whatever barrier lies between them. A vertical level keeps the atoms of its first charge, and has no attraction between electron and hole. Each method's edges are its own highest filled and lowest empty levels of the same cell with nothing added. They can be tail states, and they and the film's own traps can lie on the miscoordinated atoms that a fast quench leaves. U is the level at which a charge gains an electron less that at which it loses one. A carrier counts as spread if under about half of it lies in a sphere of 15 atoms' volume. So small a cell can't hold a shallow, hydrogen-like state. A state with no unpaired electron is spin-restricted. Each method has its own state of each charge, which is the lowest that it found, except that one with a spread carrier has to be 0.7 eV lower to count. Charges that weren't tried can be lower, as the film itself can trap further carriers. A bond is any contact within 0.45 Å of the covalent radii's sum that no third atom bridges at over 80°. An atom's spin or share is that in its Voronoi cell.", "charges_tried": ["0", "−1", "−2"], "site": "5 of 6", "the_host_cells_atoms_by_number_of_bonds_in_r2scan": {"O": {"3": 5, "4": 52, "5": 5, "6": 1}, "Y": {"5": 7, "6": 26, "7": 9}}, "structure_before_relaxing_made_from_the_r2scan_host": {"lattice_angstrom": [[11.606, -0.071, -0.115], [-0.07, 11.748, 0.019], [-0.113, 0.019, 11.492]], "positions_angstrom": {"O1": [10.02, 11.46, 0.29], "O2": [5.83, 6.68, 4.53], "O3": [5.12, 6.99, 0.14], "O4": [5.86, 2.16, 5.34], "O5": [7.75, 8.79, 0.05], "O6": [5.95, 8.96, 6.65], "O7": [10.16, 11.5, 8.87], "O8": [7.33, 9.49, 8.81], "O9": [3.07, 3.75, 8.38], "O10": [5.1, 6.6, 9.06], "O11": [9.35, 2.87, 2.49], "O12": [8.07, 8.99, 4.51], "O13": [7.64, 5.45, 11.16], "O14": [9.3, 3.18, 8.11], "O15": [1.24, 4.76, 2.59], "O16": [7.51, 0.63, 9.1], "O17": [7.93, 6.79, 2.24], "O18": [1.16, 11.25, 11.47], "O19": [6.03, 9.17, 2.44], "O20": [0.23, 3.73, 6.17], "O21": [3.71, 4.1, 11.32], "O22": [0.75, 6.33, 7.71], "O23": [4.55, 1.02, 8.85], "O24": [3.56, 6.6, 2.32], "O25": [1.36, 7.39, 4.32], "O26": [1.28, 2.33, 0.4], "O27": [5.48, 4.69, 6.63], "O28": [10.47, 6.17, 4.54], "O29": [8.05, 6.95, 6.63], "O30": [3.5, 7.1, 6.79], "O31": [1.9, 6.81, 10.3], "O32": [2.93, 2.12, 5.91], "O33": [4.46, 9.83, 8.83], "O34": [0.55, 2.98, 9.22], "O35": [1.55, 0.53, 8.9], "O36": [5.76, 4.65, 2.21], "O37": [11.71, 2.28, 3.41], "O38": [7.71, 11.38, 6.36], "O39": [3.32, 11.13, 2.91], "O40": [9.93, 2.49, 11.21], "O41": [8.01, 4.54, 4.17], "O42": [1.34, 8.44, 1.75], "O43": [7.36, 2.76, 0.34], "O44": [10.38, 8.77, 10.64], "O45": [3.64, 4.59, 4.29], "O46": [10.52, 8.72, 7.36], "O47": [6.99, 11.58, 0.38], "O48": [9.33, 1.84, 5.33], "O49": [1.23, 9.65, 5.9], "O50": [4.47, 11.13, 6.07], "O51": [4.02, 9.57, 11.51], "O52": [10.23, 5.37, 1.35], "O53": [5.89, 11.7, 3.49], "O54": [3.1, 2.28, 2.96], "O55": [11.45, 0.51, 6.31], "O56": [3.75, 8.88, 4.64], "O57": [10.14, 8.36, 1.98], "O58": [1.7, 9.36, 8.74], "O59": [6.21, 3.4, 9.33], "O60": [-1.37, 5.92, 9.82], "O61": [0.49, 11.15, 2.89], "O62": [3.98, 0.79, 0.1], "O63": [8.89, 11.62, 3.09], "Y64": [11.05, 4.48, 8.16], "Y65": [1.29, 2.04, 7.31], "Y66": [5.9, 6.76, 6.98], "Y67": [10.87, 0.44, 4.15], "Y68": [3.0, 7.7, 0.5], "Y69": [3.5, 4.34, 1.99], "Y70": [5.75, 9.66, 4.62], "Y71": [9.14, 1.1, 7.5], "Y72": [5.92, 11.11, 7.82], "Y73": [2.93, 10.94, 10.0], "Y74": [8.73, 1.19, 1.16], "Y75": [2.66, 2.59, 10.25], "Y76": [5.09, 10.95, 1.5], "Y77": [8.31, 9.07, 6.86], "Y78": [11.31, 3.44, 1.38], "Y79": [1.81, 3.44, 4.46], "Y80": [5.71, 8.55, 10.22], "Y81": [5.97, 1.46, 10.52], "Y82": [1.9, 9.57, 3.72], "Y83": [8.55, 10.51, 10.28], "Y84": [10.03, 3.69, 4.56], "Y85": [9.22, 7.06, 0.11], "Y86": [4.16, 0.9, 4.5], "Y87": [3.44, 6.72, 4.57], "Y88": [11.41, 0.99, 10.36], "Y89": [11.44, 9.84, 0.88], "Y90": [5.53, 5.09, 10.64], "Y91": [0.03, 6.72, 2.7], "Y92": [8.31, 6.74, 4.47], "Y93": [8.25, 9.46, 2.32], "Y94": [2.88, 5.96, 8.52], "Y95": [5.84, 4.29, 4.56], "Y96": [0.21, 10.6, 7.73], "Y97": [4.86, 2.85, 7.46], "Y98": [8.44, 3.7, 10.05], "Y99": [0.1, 7.53, 6.05], "Y100": [5.78, 7.0, 2.2], "Y101": [7.98, 4.49, 1.81], "Y102": [2.11, 0.73, 1.7], "Y103": [7.55, 0.89, 4.58], "Y104": [3.33, 9.3, 6.91], "Y105": [0.04, 7.68, 9.42]}}, "gap_in_hse06_ev": 5.01, "gap_in_r2scan_ev": 3.98, "levels": [{"charges": "0/−1", "above_valence_edge_in_hse06_ev": 4.63, "below_conduction_edge_in_hse06_ev": 0.38, "above_valence_edge_in_r2scan_ev": 3.8}, {"charges": "−1/−2", "above_valence_edge_in_hse06_ev": 4.84, "below_conduction_edge_in_hse06_ev": 0.17, "above_valence_edge_in_r2scan_ev": 4.07}, {"charges": "0/−2", "above_valence_edge_in_hse06_ev": 4.73, "below_conduction_edge_in_hse06_ev": 0.28, "above_valence_edge_in_r2scan_ev": 3.94}], "vertical_levels": [{"from_charge": "−1", "to_charge": "0", "above_valence_edge_in_hse06_ev": 3.6, "below_conduction_edge_in_hse06_ev": 1.41}, {"from_charge": "−1", "to_charge": "−2", "above_valence_edge_in_hse06_ev": 5.66, "below_conduction_edge_in_hse06_ev": -0.65, "notes_on_hse06": ["Here it lies within the conduction band."]}, {"from_charge": "−2", "to_charge": "−1", "above_valence_edge_in_hse06_ev": 3.97, "below_conduction_edge_in_hse06_ev": 1.04}], "u_by_charge_in_hse06_ev": {"−1": 0.21}, "states_in_hse06": [{"charge": "0", "unpaired_electrons": 0, "lowest_of_the_charges_tried_at_fermi_levels": "below 4.63 eV", "unpaired_electrons_tried_in_either_method": [0], "starts": {"HSE06": 1, "r²SCAN": 3}, "largest_force_ev_per_angstrom": 0.038}, {"charge": "−1", "unpaired_electrons": 1, "carriers": "bound", "lowest_of_the_charges_tried_at_fermi_levels": "above 4.63 eV and below 4.84 eV", "correction_included_in_hse06_ev": 0.09, "atoms_with_most_spin": [{"atom": "Y99", "spin": 0.16, "bonds": "O at 2.15, O at 2.21, O at 2.25, O at 2.30, O at 2.40 Å"}, {"atom": "Y67", "spin": 0.14, "bonds": "O at 2.21, O at 2.22, O at 2.23, O at 2.28, O at 2.40 Å"}], "other_minima": [{"uncorrected_energy_over_this_in_hse06_ev": 0.09, "unpaired_electrons": 1}, {"uncorrected_energy_over_this_in_hse06_ev": 0.22, "unpaired_electrons": 1}, {"uncorrected_energy_over_this_in_hse06_ev": 0.33, "unpaired_electrons": 1}], "unpaired_electrons_tried_in_either_method": [1], "starts": {"HSE06": 6, "r²SCAN": 14}, "largest_force_ev_per_angstrom": 0.019, "relaxed_positions_of_atoms_that_moved_over_0.15_angstrom": {"O12": [7.92, 8.97, 4.45], "O46": [10.55, 8.68, 7.52]}}, {"charge": "−2", "unpaired_electrons": 0, "carriers": "bound", "lowest_of_the_charges_tried_at_fermi_levels": "above 4.84 eV", "correction_included_in_hse06_ev": 0.34, "trapped_pairs": [{"what": "a pair of electrons", "mainly_on": [{"atom": "Y86", "share": 0.14, "bonds": "O at 2.19, O at 2.32, O at 2.33, O at 2.35, O at 2.36, O at 2.48 Å"}, {"atom": "Y65", "share": 0.14, "bonds": "O at 2.15, O at 2.20, O at 2.29, O at 2.29, O at 2.45 Å"}, {"atom": "Y67", "share": 0.14, "bonds": "O at 2.19, O at 2.21, O at 2.23, O at 2.41, O at 2.44 Å"}, {"atom": "Y79", "share": 0.1, "bonds": "O at 2.22, O at 2.27, O at 2.28, O at 2.32, O at 2.38, O at 2.43 Å"}]}], "unpaired_electrons_tried_in_either_method": [0], "starts": {"HSE06": 1, "r²SCAN": 18}, "largest_force_ev_per_angstrom": 0.027, "relaxed_positions_of_atoms_that_moved_over_0.15_angstrom": {"O9": [3.66, 4.17, 8.87], "O10": [5.15, 6.75, 8.99], "O11": [9.44, 2.99, 2.44], "O14": [9.52, 2.97, 8.17], "O20": [0.24, 3.45, 6.02], "O21": [4.17, 3.69, 11.5], "O22": [0.81, 6.16, 7.69], "O23": [4.54, 1.24, 8.89], "O26": [1.42, 2.35, 0.33], "O27": [5.66, 4.74, 6.6], "O31": [1.84, 6.62, 10.43], "O32": [3.18, 2.4, 6.17], "O34": [0.93, 2.75, 8.98], "O35": [1.57, 0.19, 8.78], "O37": [11.84, 2.14, 3.04], "O40": [10.1, 2.45, 11.17], "O43": [7.54, 2.77, 0.34], "O44": [10.44, 8.53, 10.7], "O46": [10.47, 8.5, 7.43], "O49": [1.18, 9.49, 6.04], "O54": [3.25, 2.29, 2.94], "O55": [11.18, 0.24, 6.45], "O58": [1.69, 9.06, 8.83], "O59": [6.51, 3.4, 9.28], "O60": [-1.3, 5.53, 9.66], "O61": [0.32, 11.01, 2.87], "O62": [4.12, 0.65, -0.01], "Y64": [11.29, 4.17, 8.01], "Y65": [1.41, 1.58, 7.07], "Y67": [11.03, 0.47, 4.23], "Y71": [9.23, 0.97, 7.47], "Y73": [2.91, 10.85, 10.12], "Y75": [2.91, 2.52, 10.23], "Y78": [11.42, 3.5, 1.27], "Y79": [1.85, 3.29, 4.42], "Y85": [9.12, 7.12, 0.26], "Y90": [5.51, 5.02, 10.4], "Y93": [8.24, 9.62, 2.35], "Y94": [2.92, 6.15, 8.57], "Y96": [0.14, 10.35, 7.88], "Y97": [4.97, 2.95, 7.49], "Y98": [8.65, 3.8, 10.01], "Y102": [1.91, 0.81, 1.94], "Y105": [-0.05, 7.36, 9.47]}}]}